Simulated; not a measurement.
{"formula": "Ge4SeS3", "space_group": "P-1", "property": "a dopant's or impurity's charge states, levels and formation energy", "of": {"defect": "Cl on S's site", "site": ["S", "2i", 0.2966, 0.8087, 0.8512]}, "series": ["Guests on S's site in Ge4SeS3 (P-1)", "Cl on S's site in different crystals"], "results": {"r²SCAN+rVV10": {"method": {"name": "r²SCAN+rVV10 supercell at one k-point, searched from several starting structures in PBEsol, corrected for its size, and set against HSE06's band edges, with the energies of the states that are stable or nearly so from a larger supercell of 144 atoms at four k-points", "program": "VASP 6.6.1 for the supercells and the alignment of the band edges, and our DFT code for the host's permittivities, gap in HSE06 and competing phases, with our own scripts for the search, the relaxations and the size correction", "known_error": "As it's run here, 16 levels of single donors were 0.12 eV from measured ones on average, or 39% of their mean depth. It gave no value for 4 more, which may be the harder ones. The tests of the method as it's run here weren't blind: the calculation, and our rules for which values count, were refined after results on those cases had been seen, though nothing was fitted to them. With earlier builds and no larger supercell, a blind test missed our pass mark on 20 donors, whose depths were 0.15 eV from measured ones on average (75% of the mean depth). Formation energies were checked only for 8 interstitial 3d metals in Si, and were 0.43 eV (16%) from measured ones on average, and mostly too low.", "formation_energies": "They are VASP's, all raised by 0.01 eV, which is our DFT code's difference from it on single points at a charge of +1, each with its own elements. That is because VASP's PAW files here are lighter."}, "values": {"host_band_gap_in_HSE06_eV": 1.62, "stable_charges": [1, -1], "transition_levels": [{"charges": "+1/-1", "above_valence_band_eV": 1.31, "below_conduction_band_eV": 0.31}], "formation_energy_with_fermi_level_at_valence_band_top_eV": {"+1": 0.04, "-1": 2.66}, "formation_energy_with_fermi_level_in_mid_gap_eV": 0.85, "growth_for_these_energies": {"favours_the_defect": "most", "chemical_potentials_from_elements_at_0_K_eV": {"Cl": -1.44, "S": -0.6}, "in_equilibrium_with": ["the phases into which the crystal would decompose, in its place", "elemental Ge", "solid GeS₂ from the Materials Project", "solid GeCl₄ from the Materials Project"]}}, "bader_charges": {"method": "Bader's partition of r²SCAN+rVV10's density in our DFT code, on VASP's structures and spins, in units of e. They are usually much smaller than formal charges.", "by_the_cell's_charge": {"+1": {"guest": -0.61, "atom_that_it_replaces": -0.86, "nearest_neighbours": [{"element": "Ge", "count": 2, "mean_charge": 0.9, "in_the_perfect_crystal": 0.83}]}, "−1": {"guest": -0.65, "atom_that_it_replaces": -0.86, "nearest_neighbours": [{"element": "Ge", "count": 2, "mean_charge": 0.65, "in_the_perfect_crystal": 0.8}]}}}, "second_code": {"method": "Our DFT code repeated the stable states in r²SCAN+rVV10 as single points on VASP's structures and spins, with its own PAW files and its own energies of the elements. It then searched each for a lower electronic state, with the spin free and the atoms held. The structures, the band edges, any change in a larger supercell and any hydrogen-like estimate are taken from the first calculation, so those aren't checked.", "levels_above_valence_band": {"(+1/−1)": {"VASP_eV": 1.31, "dft_eV": 1.33, "difference_as_percent_of_the_gap": 1.1}}, "formation_energy_from_the_elements_in_mid_gap": {"VASP_eV": 0.0, "dft_eV": 0.01}, "search_by_charge": {"+1": "It found no state more than 0.05 eV lower.", "−1": "It found no state more than 0.05 eV lower."}}}, "HSE06": {"method": {"name": "HSE06 supercell at one k-point, with the atoms relaxed from where r²SCAN+rVV10 left them after a search in PBEsol, and corrected for its size, with r²SCAN+rVV10's changes of energy in a larger supercell of 144 atoms at four k-points", "program": "Our DFT code, after the semilocal runs in VASP 6.6.1, with our own scripts for the search, the relaxations and the size correction", "known_error": "As it's run here, 19 levels of single donors were 0.10 eV from measured ones on average, or 32% of their mean depth. It gave no value for 1 more, which may be the harder ones. The tests of the method as it's run here weren't blind: the calculation, and our rules for which values count, were refined after results on those cases had been seen, though nothing was fitted to them. With an earlier build of VASP, no larger supercell and the atoms held, a blind test missed our pass mark on 20 donors, whose depths were 0.13 eV from measured ones on average (59% of the mean depth)."}, "values": {"host_band_gap_eV": 1.64, "stable_charges": [1, -1], "transition_levels": [{"charges": "+1/-1", "above_valence_band_eV": 1.35, "below_conduction_band_eV": 0.29}]}}, "DD-RSH-CAM": {"method": {"name": "DD-RSH-CAM supercell at one k-point, with the atoms relaxed from where r²SCAN+rVV10 left them after a search in PBEsol, and corrected for its size, with r²SCAN+rVV10's changes of energy in a larger supercell of 144 atoms at four k-points", "program": "Our DFT code, after the semilocal runs in VASP 6.6.1, with our own scripts for the search, the relaxations and the size correction", "known_error": "As it's run here, 20 levels of single donors were 0.15 eV from measured ones on average, or 50% of their mean depth, and mostly too deep. The tests of the method as it's run here weren't blind: the calculation, and our rules for which values count, were refined after results on those cases had been seen, though nothing was fitted to them. With an earlier build of VASP, no larger supercell and the atoms held, a blind test missed our pass mark on 17 donors, whose depths were 0.19 eV from measured ones on average (79% of the mean depth)."}, "values": {"host_band_gap_eV": 1.57, "stable_charges": [1, -1], "transition_levels": [{"charges": "+1/-1", "above_valence_band_eV": 1.33, "below_conduction_band_eV": 0.24}]}}}, "agreement": "The functionals r²SCAN+rVV10, HSE06 and DD-RSH-CAM agree that this defect can turn positive (a donor level) or negative (an acceptor level), and that it is stable at a charge of +1 and −1. A level counts here however deep it is, and needn't dope the crystal. The one level that can be compared is (+1/−1): r²SCAN+rVV10, HSE06 and DD-RSH-CAM put it 81%, 82% and 85% of the way up their gaps, and differ by 4% of the gap. These results aren't independent: the hybrids start from r²SCAN+rVV10's structures and spins, or from each other's, and try no other charge, and r²SCAN+rVV10 takes HSE06's band edges.", "formation_energy_from_the_elements_in_mid_gap": {"about": "The guest comes from its element at 0 K, and any atom that it replaces returns to its own, so no compound limits their chemical potentials. The Fermi level is in the middle of HSE06's gap, and each method has its own lowest charge there. The elements have r²SCAN's structures and magnetic orders in each method, but for weak moments and moves worth under 0.05 eV, and any change that r²SCAN found in a larger supercell is added in each. Unless it's noted otherwise, the r²SCAN and rev-vdW-DF2 values are VASP's, shifted by our DFT code's difference from it on single points in r²SCAN. The HSE06 value comes from the same code and supercells as its levels, with no dispersion forces. The rev-vdW-DF2 value comes from single points in VASP on r²SCAN's structures and spins, at each charge within 0.5 eV of the lowest in r²SCAN. HSE06's and rev-vdW-DF2's formation energies haven't been checked against measurements.", "r²SCAN+rVV10": {"program": "VASP, shifted towards our DFT code", "charge": 1, "energy_eV": 0.01}, "HSE06": {"program": "our DFT code", "charge": 1, "energy_eV": 0.16, "by_charge_with_fermi_level_at_valence_band_top_eV": {"+1": -0.66, "−1": 2.04}}, "rev-vdW-DF2": {"program": "VASP, shifted towards our DFT code", "charge": 1, "energy_eV": -0.09}, "agreement": {"on_the_sign": "too near zero to tell", "spread_eV": 0.25}}, "explaining_quantities": {"about": "These are for the first supercell, and the charges that came out stable, except those whose energy is only an estimate. Each functional relaxes from the last one's structure, and stops once it's predicted to gain under 8 meV more (16 in r²SCAN, after its first step), so distances may be a few hundredths of an Å off its own minimum, or still the last one's. One k-point can split bonds that should be equal, by as much as 6% for a soft centre in a narrow gap, and so a splitting of that size doesn't show a real distortion. A guest's move off its site may be false too. Orbitals are Kohn–Sham ones at the supercell's one k-point, which misses the band edges, and count from that functional's own valence-band top with no correction for the cell's charge, so they aren't transition levels. The nearest atoms needn't all be bonded.", "host_band_edges_on_r²SCAN+rVV10's_structure_with_the_mean_potentials_aligned": {"r²SCAN+rVV10": {"valence_band_top_eV": 0.0, "conduction_band_bottom_eV": 1.24}, "HSE06": {"valence_band_top_eV": -0.19, "conduction_band_bottom_eV": 1.43}}, "host_static_permittivity_in_r²SCAN_principal_values": [16.8, 17.2, 20.9], "r²SCAN+rVV10": {"moments_and_shares": "within VASP's atomic spheres", "nearest_atoms_of_the_replaced_atom_Å": {"Ge": [2.44, 2.44, 2.44]}, "by_charge": {"+1": {"nearest_atoms_Å": {"Ge": [2.54, 2.56, 3.15]}, "guest_off_its_site_Å": 0.09, "largest_move_of_a_host_atom_Å": 0.72, "the_cell's_moment_μB": 0, "highest_filled_orbital": {"eV": -0.24, "percent_on_the_guest": 1}, "lowest_empty_orbital": {"eV": 1.28, "percent_on_the_guest": 2}}, "-1": {"nearest_atoms_Å": {"Ge": [2.44, 2.89, 3.03, 3.04]}, "guest_off_its_site_Å": 0.44, "largest_move_of_a_host_atom_Å": 0.91, "the_cell's_moment_μB": 0, "highest_filled_orbital": {"eV": 0.37, "percent_on_the_guest": 3}, "lowest_empty_orbital": {"eV": 1.32, "percent_on_the_guest": 0}}}}, "HSE06": {"moments_and_shares": "Hirshfeld's and Voronoi's, in our DFT code", "nearest_atoms_of_the_replaced_atom_Å": {"Ge": [2.43, 2.43, 2.44]}, "by_charge": {"+1": {"nearest_atoms_Å": {"Ge": [2.53, 2.55, 3.16]}, "guest_off_its_site_Å": 0.1, "largest_move_of_a_host_atom_Å": 0.72, "the_cell's_moment_μB": 0, "highest_filled_orbital": {"eV": -0.25, "percent_on_the_guest": 1}, "lowest_empty_orbital": {"eV": 1.69, "percent_on_the_guest": 2}}, "-1": {"nearest_atoms_Å": {"Ge": [2.43, 2.9, 3.02]}, "guest_off_its_site_Å": 0.46, "largest_move_of_a_host_atom_Å": 0.92, "the_cell's_moment_μB": 0, "highest_filled_orbital": {"eV": 0.43, "percent_on_the_guest": 3}, "lowest_empty_orbital": {"eV": 1.74, "percent_on_the_guest": 1}}}}, "DD-RSH-CAM": {"moments_and_shares": "Hirshfeld's and Voronoi's, in our DFT code", "nearest_atoms_of_the_replaced_atom_Å": {"Ge": [2.44, 2.44, 2.44]}, "by_charge": {"+1": {"nearest_atoms_Å": {"Ge": [2.53, 2.55, 3.17]}, "guest_off_its_site_Å": 0.1, "largest_move_of_a_host_atom_Å": 0.72, "the_cell's_moment_μB": 0, "highest_filled_orbital": {"eV": -0.25, "percent_on_the_guest": 1}, "lowest_empty_orbital": {"eV": 1.65, "percent_on_the_guest": 2}}, "-1": {"nearest_atoms_Å": {"Ge": [2.43, 2.9, 3.02]}, "guest_off_its_site_Å": 0.46, "largest_move_of_a_host_atom_Å": 0.9, "the_cell's_moment_μB": 0, "highest_filled_orbital": {"eV": 0.42, "percent_on_the_guest": 3}, "lowest_empty_orbital": {"eV": 1.69, "percent_on_the_guest": 1}}}}}, "structure": {"host": {"relaxed_in": "r²SCAN+rVV10", "relaxed_by": "our DFT code", "cell": {"a": 5.773, "b": 5.773, "c": 11.269, "alpha": 101.96, "beta": 101.63, "gamma": 101.46}, "sites": [["Ge", "2i", 0.1141, 0.2519, 0.1172], ["Ge", "2i", 0.2436, 0.6238, 0.6297], ["Ge", "2i", 0.2426, 0.8629, 0.371], ["Ge", "2i", 0.3783, 0.2491, 0.8775], ["Se", "2i", 0.299, 0.2985, 0.3499], ["S", "2i", 0.1939, 0.2135, 0.657], ["S", "2i", 0.2077, 0.6946, 0.1495], ["S", "2i", 0.2966, 0.8087, 0.8512]], "starting_structure": "an ordered model of a disordered alloy, made by putting other elements into a structure from the Materials Project or the Crystallography Open Database and relaxing it with the learned potential PET-OMat"}, "defect_in_r²SCAN+rVV10": {"supercell_vectors_Å": [[2.353, -11.303, 0.0], [-11.546, -0.059, -0.001], [-3.515, 2.827, -10.665]], "the_16_nearest_atoms_from_the_guest_by_charge_Å": {"+1": [["Ge", -2.46, -0.52, 0.35], ["Ge", -0.1, 2.54, 0.27], ["Ge", 0.73, -0.73, -2.97], ["Ge", 1.35, -1.17, 2.92], ["Se", -2.77, -0.12, -2.14], ["S", -0.59, 2.75, -2.08], ["Ge", 1.2, -3.31, 0.29], ["Ge", 3.51, -0.52, 0.4], ["S", 2.29, 2.78, 0.01], ["S", 1.24, 1.24, 3.19], ["S", -2.24, -2.9, 0.0], ["Se", 3.02, -0.12, -2.12], ["S", -1.04, -1.57, 3.19], ["S", 0.67, -2.99, -2.12], ["Ge", -2.14, 1.64, 2.85], ["Ge", 2.81, 2.4, -2.37]], "-1": [["Ge", 0.17, -0.24, -2.42], ["Ge", -2.77, 0.74, 0.37], ["Ge", 0.73, -2.93, 0.26], ["Ge", -1.21, 2.78, 0.26], ["Ge", 3.07, -0.14, 0.33], ["Ge", 0.98, -0.88, 2.9], ["S", 0.27, -2.63, -2.12], ["Se", 2.66, 0.2, -2.2], ["S", 0.82, 1.55, 3.15], ["S", 2.03, 3.02, 0.05], ["S", -1.43, -1.23, 3.16], ["S", -2.54, -2.74, 0.03], ["Se", -3.17, 0.25, -2.12], ["S", -1.11, 3.13, -2.09], ["S", 3.16, -2.57, 0.03], ["Ge", -2.16, -2.91, -2.3]]}}}, "notes": {"on all the methods": ["Charges from +1 to −1 were calculated, in a supercell of 64 atoms whose images lie 11.5 Å apart. There, at one mean-value k-point, away from Γ, VASP relaxed 68 defect structures with PBEsol, and then, with r²SCAN+rVV10, the best at each charge that the defect held. A relaxation stops, often at its first step in the second functional, once it is predicted to gain under 4 meV more in the first or 8 meV in the second (16 after its first step), and that gain is counted. One that runs out of steps may have up to 50 meV left. The size correction (after Kumagai and Oba) uses a static permittivity of 17 to 21 by axis. Of the structures in PBEsol, 28 began from random distortions on the reported site, at charges of +1, 0 and −1, and 23 of these came to no usable end. Where PBEsol left other forms near the best there, the lowest few were relaxed in r²SCAN+rVV10 too. Last, three in PBEsol began from the best structure of a nearby charge. That stage found no clearly lower state that is counted. Each of three sites of S had its own search through the charges. The numbers here are for the site S3, on which the defect costs least in r²SCAN+rVV10, to within 0.05 eV, at a charge of −1.", "At a charge of −1 the extra electrons spread widely from each of the search's usual starting structures that settled in PBEsol, whose conduction band lies too low. So four distorted starting structures were relaxed again at a k-point where that band lies 0.52 eV higher. The lowest structure that kept those electrons localised was relaxed in r²SCAN+rVV10 at the usual k-point, and kept them there too.", "The levels on the other sites are only for information, and are from r²SCAN+rVV10's energies in the first supercell, counted from HSE06's valence-band top. On S1 it costs 0.03 eV more in mid-gap, and has (+1/0) at 1.53 eV. On S2 it costs 0.02 eV more in mid-gap, and has (+1/0) at 1.57 eV.", "Only the nearest neighbours are listed, so longer bonds may be left out.", "An element's sites are numbered in the order in which the structure lists them.", "Every value leaves out spin–orbit coupling, which in r²SCAN+rVV10 hardly changes the host's gap.", "The host was relaxed with its symmetry kept. On a coarser k-mesh that both codes took, VASP's gap with the supercell's PAW files differs from our DFT code's in HSE06 by +0.005 eV (+0.3%), and in DD-RSH-CAM by +0.045 eV (+2.9%). The conduction-band bottom is set by our DFT code's gap, so depths below it from VASP's cells would change by as much against VASP's own.", "DD-RSH-CAM's share of exact exchange comes from the electronic permittivity in r²SCAN, and wasn't made self-consistent. Fitted to the screening in the random-phase approximation on r²SCAN's bands, its inverse range is 1.26 Å⁻¹.", "The search can still miss a lower structure. In 91 settled defects of a random sample, twelve further random starting structures at each charge that they held lowered the least energy at some Fermi level by over 0.1 eV in 11, in r²SCAN's first supercell. The median of those falls was 0.4 eV (17% of the gap), and the largest 1.9 eV. Counting unstable charges too, 27 of 424 states fell by over 0.1 eV. This record's values include no such further random structures.", "To scale any error here, 0.1 eV is 6.2% of this crystal's gap in HSE06. The tests and other runs of ours that the methods' notes cite mostly used earlier builds of the programs."], "on r²SCAN+rVV10": ["Aligned by the mean electrostatic potential, HSE06's valence-band top lies 0.19 eV below r²SCAN+rVV10's, and its conduction-band bottom 0.19 eV above r²SCAN+rVV10's, whose gap is 1.24 eV with the supercell's settings. Unless it is said below, a deep level stays put while those edges move, so its depth changes by that edge's shift.", "With r²SCAN+rVV10, VASP also relaxed the states that are stable or nearly so in a larger supercell, of 144 atoms whose images lie 15.3 Å apart, and corrected them likewise. That changed their energies by 0.00 eV at +1, +0.04 eV at 0 and −0.05 eV at −1. In that cell they and the perfect crystal were last relaxed with four k-points in place of one, which by itself changed their energies by up to 0.04 eV. The results include those changes, while the structures are the first cell's. Any other charge takes the change of the nearest one that was repeated. Counting from the valence-band top, the first cell alone gave (+1/−1) at 1.33 eV.", "The level (+1/−1) takes more than one electron at once (negative U), and there the charge 0 lies 0.28 eV higher by a hydrogen-like estimate.", "At a charge of +1, it has 2 Ge at 2.55 Å, where S had 3 Ge at 2.43 Å (of which 1 Ge is now 3.15 Å away), and one Ge atom has moved 0.7 Å away from the defect's site. At a charge of −1, it has 2 Ge at 2.44 to 2.89 Å, where S had 3 Ge at 2.43 Å (of which 1 Ge is now 3.04 Å away), and lies 0.4 Å off the site, and 2 Ge atoms have moved 0.8 to 0.9 Å off their sites.", "These energies put the crystal 27 meV per atom above its competing phases of other formulas, which is within the functional's error, so it is taken as level with them, which narrows the chemical potentials' range or fixes them.", "Cl₂ is taken as no richer than at 1000 K and 1 bar, and all else is at 0 K.", "The chemical potentials rest on energies at 0 K in r²SCAN+rVV10, by our DFT code, of the elements, the host and any competing phases, each relaxed within its symmetry and searched for lower magnetic states in small cells. Those phases were picked from lists of known and predicted crystals by earlier calculations and learned potentials' estimates, so one may have been missed. Unmeasured cells that seem to be only the host with a little of the guest weren't counted.", "The potentials depend on a compound that is made of molecules, and is counted as a solid at 0 K. If it's a gas in a real growth, the defect's cost could differ by an eV or more."], "on HSE06": ["Our DFT code then relaxed the perfect cell and three of the defect's structures in HSE06, on the same lattice but without dispersion forces. The perfect cell's atoms moved by up to 0.02 Å, which gained 0.02 eV, and the defect's structures were given the same moves beforehand. The valence-band top and the gap of 1.64 eV are HSE06's by our DFT code for the crystal's own cell, whose atoms were relaxed likewise, but on a k-mesh and with its symmetry kept. That widened the gap by 0.02 eV.", "At each structure's end our DFT code searched for a lower electronic state, with the net spin free. The atoms were held in that search, so it can miss a state that is lower only once they have moved. For the states that count it found none more than 0.03 eV lower.", "With r²SCAN+rVV10, VASP also relaxed the states that are stable or nearly so in a larger supercell, of 144 atoms whose images lie 15.3 Å apart, and corrected them likewise. That changed their energies by 0.00 eV at +1, +0.04 eV at 0 and −0.05 eV at −1. In that cell they and the perfect crystal were last relaxed with four k-points in place of one, which by itself changed their energies by up to 0.04 eV. HSE06 wasn't run in that cell, and its energies at those charges are given the same changes. Any other charge takes the change of the nearest one that was repeated.", "As the Fermi level rises through the gap, the defect's charge goes from +1 to −1. (+1/−1) lies 1.35 eV above the valence-band top and 0.29 eV below the conduction-band bottom. It takes more than one electron at once (negative U), and there the charge 0 lies 0.26 eV higher by a hydrogen-like estimate.", "Counting from the valence-band top, the study from r²SCAN+rVV10's energies, in HSE06's gap of 1.62 eV on r²SCAN's structure, has (+1/−1) at 1.31 eV.", "At a charge of +1, it has 2 Ge at 2.54 Å, where S had 3 Ge at 2.43 Å (of which 1 Ge is now 3.16 Å away), and one Ge atom has moved 0.7 Å away from the defect's site. At a charge of −1, it has 2 Ge at 2.43 to 2.90 Å, where S had 3 Ge at 2.43 Å (of which 1 Ge is now 3.07 Å away), and lies 0.5 Å off the site, and 2 Ge atoms have moved 0.7 to 0.9 Å off their sites.", "The defect's own relaxation in HSE06 gained 0.02 eV at +1, 0.02 eV at 0 and 0.02 eV at −1."], "on DD-RSH-CAM": ["Our DFT code then relaxed the perfect cell and three of the defect's structures in DD-RSH-CAM, on the same lattice but without dispersion forces. The perfect cell's atoms moved by up to 0.01 Å, which gained 0.01 eV, and the defect's structures were given the same moves beforehand. The valence-band top and the gap of 1.57 eV are DD-RSH-CAM's by our DFT code for the crystal's own cell, whose atoms were relaxed likewise, but on a k-mesh and with its symmetry kept. That widened the gap by 0.01 eV. DD-RSH-CAM's share of exact exchange falls from 100% at short range to 9% at long range, which is the inverse of the crystal's electronic permittivity, and is half way between at 0.4 Å.", "At each structure's end our DFT code searched for a lower electronic state, with the net spin free. The atoms were held in that search, so it can miss a state that is lower only once they have moved. For the states that count it found none more than 0.03 eV lower.", "With r²SCAN+rVV10, VASP also relaxed the states that are stable or nearly so in a larger supercell, of 144 atoms whose images lie 15.3 Å apart, and corrected them likewise. That changed their energies by 0.00 eV at +1, +0.04 eV at 0 and −0.05 eV at −1. In that cell they and the perfect crystal were last relaxed with four k-points in place of one, which by itself changed their energies by up to 0.04 eV. DD-RSH-CAM wasn't run in that cell, and its energies at those charges are given the same changes. Any other charge takes the change of the nearest one that was repeated.", "As the Fermi level rises through the gap, the defect's charge goes from +1 to −1. (+1/−1) lies 1.33 eV above the valence-band top and 0.24 eV below the conduction-band bottom. It takes more than one electron at once (negative U), and there the charge 0 lies 0.21 eV higher by a hydrogen-like estimate.", "Counting from the valence-band top, the study from r²SCAN+rVV10's energies, in HSE06's gap of 1.6 eV, has (+1/−1) at 1.31 eV. That puts (+1/−1) 0.31 eV below HSE06's conduction-band bottom.", "At a charge of +1, it has 2 Ge at 2.54 Å, where S had 3 Ge at 2.43 Å (of which 1 Ge is now 3.17 Å away), and one Ge atom has moved 0.7 Å away from the defect's site. At a charge of −1, it has 2 Ge at 2.43 to 2.90 Å, where S had 3 Ge at 2.43 Å (of which 1 Ge is now 3.07 Å away), and lies 0.5 Å off the site, and 2 Ge atoms have moved 0.7 to 0.9 Å off their sites.", "The defect's own relaxation in DD-RSH-CAM gained 0.02 eV at +1, 0.02 eV at 0 and 0.02 eV at −1."]}, "run_times": ["HSE06 single point, with a search for lower states, in our DFT code (64 atoms): 266 s on 8 vCPUs (AMD EPYC).", "HSE06 relaxation, with a search for lower states, in our DFT code, 4 runs (64 atoms): 389 to 1,119 s each on 8 vCPUs (AMD EPYC, Intel Xeon).", "HSE06 band edges of the host in our DFT code, 2 runs (16 atoms): 74 to 84 s each on 16 vCPUs (Intel Xeon).", "HSE06 relaxation of the host's own cell in our DFT code (16 atoms): 64 s on 8 vCPUs (Intel Xeon).", "DD-RSH-CAM single point, with a search for lower states, in our DFT code (64 atoms): 1,151 s on 8 vCPUs (Intel Xeon).", "DD-RSH-CAM relaxation, with a search for lower states, in our DFT code, 4 runs (64 atoms): 494 to 932 s each on 8 vCPUs (AMD EPYC, Intel Xeon).", "DD-RSH-CAM band edges of the host in our DFT code, 2 runs (16 atoms): 119 to 123 s each on 16 vCPUs (Intel Xeon).", "DD-RSH-CAM relaxation of the host's own cell in our DFT code (16 atoms): 215 s on 8 vCPUs (Intel Xeon).", "HSE06 single point of a reference in our DFT code, 2 runs (2 to 32 atoms): 5 to 67 s each on 8 vCPUs (AMD EPYC).", "r²SCAN+rVV10 single point, with a search for lower states, in our DFT code, 3 runs (64 atoms): 96 to 194 s each on 8 vCPUs (AMD EPYC, Intel Xeon).", "r²SCAN+rVV10 single point of a reference in our DFT code, 2 runs (2 to 32 atoms): 4 to 9 s each on 8 vCPUs (AMD EPYC, Intel Xeon)."]}